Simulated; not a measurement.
{"material": "P4/mmm CuAu(110) on Pmc2₁ AlInN₂(110) [wurtzite (10-10)]", "family": "metals on semiconductors and insulators", "design": {"substrate": "AlInN2", "film": "CuAu", "fit": 1}, "method": "One abrupt interface between two stoichiometric slabs in vacuum, at 0 K, with the film strained to the substrate. Indices are on the axes of each space group's standard setting. Each crystal was relaxed beforehand in r²SCAN+rVV10 in VASP. The learned potential PET-MAD ranked its faces and endings, and with D3 chose the arrangement, and but for magnetic metals and some other magnets set the film's thinning and inner displacements and each slab's far face, which DFT holds as they are. r²SCAN+rVV10 in our DFT code (PAW, 480 eV, dipole correction) relaxed up to 6 Å on each side of the interface, and the same atoms of each slab alone, for up to three pairs of endings. The values are those of the pair with the highest work of separation less the cost of its two cuts, which is the potential's less what the bare slabs gain in DFT. Band edges are those of the unstrained bulk crystals in HSE06, plus any spin–orbit shift from r²SCAN in VASP, lined up by the atoms' potentials in each slab's middle, and followed to the interface along any field there.", "check_against_measurements": {"summary": "The barriers were compared with published measurements on 249 pairs, whatever face was measured and with a pair's two barriers related by its measured gap, and were 0.45 eV off for electrons and 0.53 for holes (root mean square), with the largest misses on wide gaps. Their differences between two substrates under one metal beat predicting none, though for electrons only narrowly without the gaps of over 5 eV, but those between two metals on one substrate didn't: they were 0.44 eV off against 0.38, though 70% of those measured at 0.2 eV or more had the right sign. The works were compared with those of 62 pairs, mostly from liquid drops on ceramics or glass and then raised by 28% (the median by which the solid metals' calculated surface energies exceed their liquids' measured surface tensions), and were 0.76 J/m² too high on average, most of all on nitrides, SiC and diamond, and their differences were worse than predicting none (1.04 against 0.54 J/m²). The dipole is unchecked. Where two metals' barriers were calculated to differ by 0.65 eV or more, the measured difference was typically a third of that, so a ranking of metals is the calculation's, and may not hold in real contacts. The 25 electron barriers that were calculated at 0.6 eV or less, with 1.5 eV or more for holes, were 0.5 eV too low on average. About a fifth of the library was added after this comparison: most of its magnets, ordered alloys and semimetals, every crystal of over 24 atoms, and those with Pr, Nd or a noble gas. Eleven electron barriers with those metals, seven of them Cr's, were then 0.77 eV off, or 0.43 without Cr on BN, which was 2.2 eV too low. Three more were stopped unfinished.", "properties": {"electron barrier": {"bar": "missed, with an error in a change of substrate of 0.63 eV, against a bar of 0.40 and 1.31 for predicting no change", "least_change_taken_as_resolved": "0.65 eV"}, "hole barrier": {"bar": "missed, with an error in a change of substrate of 0.80 eV, against a bar of 0.40 and 1.71 for predicting no change", "least_change_taken_as_resolved": "0.8 eV"}}, "failed": {"a barrier's change between two metals on one substrate": "an error of 0.44 eV, against a bar of 0.40 and 0.38 for predicting no change", "work of separation": "an error in a change of 1.04 J/m², against a bar of 0.45 and 0.54 for predicting no change"}}, "warnings": ["AlInN₂ is a small ordered cell, which stands for a crystal whose mixed atoms are usually disordered. Its gap and band edges may differ from a random one's by a few tenths of an eV.", "Nothing tests how far the two crystals would react in time, or whether this interface could be grown. Other faces, endings or oxygen contents can give very different values."], "caution": "Some of these results are doubtful; see the notes after them.", "substrate": {"formula": "AlInN2", "space_group": "Pmc2_1", "face": "(110)", "cells_in_the_ending": 1, "outer_planes_before_relaxing": "AlInN₂, AlInN₂ at 1.0 Å, AlInN₂ at 2.9 Å", "on_the_relaxed_bare_face": "each element's outermost atom lies at a depth of 0.0 Å for N, 0.0 Å for In and 0.3 Å for Al", "hse06_gap_eV": 2.51, "r2scan_rvv10_gap_without_spin_orbit_coupling_eV": 1.75, "spin_orbit_coupling_included": true, "bare_ionisation_energy_eV": 6.1, "bare_electron_affinity_eV": 3.59}, "film": {"formula": "CuAu", "space_group": "P4/mmm", "face": "(110)", "cells_in_the_ending": 1, "outer_planes_before_relaxing": "CuAu, CuAu at 2.0 Å", "on_the_relaxed_bare_face": "each element's outermost atom lies at a depth of 0.0 Å for Au and 0.1 Å for Cu", "note": "The lattice lengths are the unstrained crystal's, and the bare levels the strained film's.", "bare_work_function_eV": 4.94}, "fit": "5 cells of CuAu(110) on 2 of AlInN₂(110), with [1-11] along [001], in 71.2 Å² and 172 atoms; the film is strained by +1.9% and −0.5% in the plane and −0.5% along its normal", "values": {"electron_barrier_eV": 0.86, "hole_barrier_eV": 1.66, "work_of_separation_J_per_m2": 2.0, "shortest_distance_across_A": 1.95, "interface_dipole_eV": 0.5}, "standard_errors": {}, "definitions": {"electron_barrier_eV": "The substrate's conduction edge less the Fermi level.", "hole_barrier_eV": "The Fermi level less the substrate's valence edge.", "work_of_separation_J_per_m2": "The energy to part the interface into two relaxed slabs, with the film still strained.", "shortest_distance_across_A": "The shortest distance between an atom of the substrate and one of the film.", "interface_dipole_eV": "How far joining raises the film's levels against the substrate's, from where a common vacuum level puts them."}, "search": ["the learned potential PET-MAD, with D3's dispersion, relaxed 32 placings, and has a work of separation of 1.99 J/m² for this one", "AlInN₂ ends, before relaxing and in one cell of its face, in AlInN₂, AlInN₂ at 1.0 Å, AlInN₂ at 2.9 Å", "CuAu ends, before relaxing and in one cell of its face, in CuAu, CuAu at 2.0 Å", "AlInN₂'s indices are on its ordered cell's axes, and its (110) is the (10-10) face of its parent wurtzite", "CuAu's (110) is (100) on the fcc-like axes that are often used for it"], "other_endings": [], "bonding": "shortest distance across 1.95 Å (Cu–N, the film's atom first); contacts within 1.17 times their covalent radii and 0.7 Å of both atoms' shortest: Cu–N 2.8 per nm² at 1.95 Å, Au–N 2.8 per nm² at 2.25–2.26 Å, Au–Al 2.8 per nm² at 2.55–2.64 Å, Cu–In 2.8 per nm² at 2.58–2.66 Å, Au–In 2.8 per nm² at 2.80–2.87 Å", "structure": {"cell_A": [[5.368, 0.0, 0.0], [0.0, 13.268, 0.0], [0.0, 0.0, 44.8]], "symbols": "N In Al N N Al In N N In Al N N Al In N N In Al N N Al In N N In Al N N Al In N N In Al N N Al In N N In Al N N Al In N N In Al N N Al In N N In Al N N Al In N N In Al N N Al In N N In Al N N Al In N N In Al N N Al In N N In Al N N Al In N N In Al N N Al In N N In Al N N Al In N Cu Au Cu Au Cu Au Cu Au Cu Au Cu Au Cu Au Cu Au Cu Au Cu Au Cu Au Cu Au Cu Au Cu Au Cu Au Cu Au Cu Au Cu Au Cu Au Cu Au Cu Au Cu Au Cu Au Cu Au Cu Au Cu Au Cu Au Cu Au Cu Au Cu Au", "substrate_atoms": 112, "positions_from_the_learned_potential_A": [[4.82, 4.43, 7.21], [2.78, 4.37, 7.23], [2.8, 0.99, 7.5], [4.52, 0.83, 7.19], [1.85, 6.12, 7.93], [5.33, 6.02, 8.0], [5.32, 2.57, 7.99], [2.12, 2.56, 8.17], [4.87, 6.08, 9.93], [2.69, 5.98, 9.99], [2.7, 2.61, 10.04], [4.57, 2.47, 10.05], [1.89, 1.12, 10.83], [5.37, 1.01, 10.91], [5.35, 4.24, 10.93], [2.16, 4.17, 11.0], [4.87, 1.07, 12.76], [2.69, 1.0, 12.8], [2.7, 4.24, 12.85], [4.57, 4.1, 12.92], [1.89, 2.76, 13.69], [0.01, 2.63, 13.76], [0.0, 5.87, 13.81], [2.19, 5.8, 13.85], [4.87, 2.69, 15.62], [2.69, 2.63, 15.66], [2.7, 5.87, 15.7], [4.57, 5.73, 15.78], [1.89, 4.39, 16.54], [0.01, 4.26, 16.62], [0.0, 0.86, 16.66], [2.19, 0.8, 16.7], [4.87, 4.32, 18.47], [2.69, 4.26, 18.51], [2.7, 0.86, 18.56], [4.57, 0.73, 18.63], [1.89, 6.02, 19.4], [0.01, 5.89, 19.47], [0.0, 2.49, 19.52], [2.19, 2.43, 19.56], [4.85, 5.95, 21.32], [2.67, 5.89, 21.38], [2.7, 2.49, 21.4], [4.58, 2.38, 21.49], [1.89, 1.02, 22.26], [0.02, 0.88, 22.28], [0.01, 4.16, 22.36], [2.18, 4.04, 22.4], [4.83, 0.93, 24.12], [2.67, 0.9, 24.26], [2.69, 4.08, 24.25], [4.57, 4.01, 24.36], [1.88, 2.64, 25.16], [0.05, 2.48, 24.98], [5.31, 5.79, 25.33], [2.11, 5.63, 25.1], [4.82, 11.07, 7.21], [2.78, 11.0, 7.23], [2.8, 7.62, 7.5], [4.52, 7.46, 7.19], [1.85, 12.76, 7.93], [5.33, 12.66, 8.0], [5.32, 9.2, 7.99], [2.12, 9.2, 8.17], [4.87, 12.71, 9.93], [2.69, 12.61, 9.99], [2.7, 9.25, 10.04], [4.57, 9.11, 10.05], [1.89, 7.75, 10.83], [5.37, 7.64, 10.91], [5.35, 10.87, 10.93], [2.16, 10.8, 11.0], [4.87, 7.7, 12.76], [2.69, 7.63, 12.8], [2.7, 10.87, 12.85], [4.57, 10.74, 12.92], [1.89, 9.4, 13.69], [0.01, 9.26, 13.76], [0.0, 12.5, 13.81], [2.19, 12.43, 13.85], [4.87, 9.33, 15.62], [2.69, 9.26, 15.66], [2.7, 12.5, 15.7], [4.57, 12.37, 15.78], [1.89, 11.03, 16.54], [0.01, 10.89, 16.62], [0.0, 7.5, 16.66], [2.19, 7.43, 16.7], [4.87, 10.96, 18.47], [2.69, 10.89, 18.51], [2.7, 7.5, 18.56], [4.57, 7.36, 18.63], [1.89, 12.66, 19.4], [0.01, 12.52, 19.47], [0.0, 9.13, 19.52], [2.19, 9.06, 19.56], [4.85, 12.59, 21.32], [2.67, 12.52, 21.38], [2.69, 9.12, 21.41], [4.57, 9.0, 21.49], [1.88, 7.65, 22.28], [0.0, 7.51, 22.3], [5.36, 10.78, 22.35], [2.17, 10.68, 22.39], [4.81, 7.55, 24.15], [2.64, 7.53, 24.3], [2.64, 10.75, 24.25], [4.52, 10.65, 24.35], [1.82, 9.32, 25.13], [5.36, 9.12, 24.99], [5.3, 12.43, 25.28], [2.08, 12.32, 25.07], [4.96, 8.58, 37.53], [4.43, 5.92, 37.61], [3.35, 7.25, 35.59], [0.67, 7.25, 35.53], [4.96, 8.57, 33.52], [4.42, 5.92, 33.52], [3.33, 7.28, 31.51], [0.66, 7.22, 31.49], [4.94, 8.62, 29.54], [4.36, 5.98, 29.49], [3.52, 7.64, 27.51], [0.73, 7.27, 27.57], [1.74, 5.92, 37.53], [1.21, 3.27, 37.61], [0.13, 4.6, 35.59], [2.82, 4.6, 35.53], [1.74, 5.92, 33.52], [1.2, 3.27, 33.52], [0.14, 4.58, 31.46], [2.83, 4.57, 31.51], [1.73, 5.81, 29.48], [1.24, 3.12, 29.49], [0.2, 4.54, 27.66], [2.93, 5.18, 27.15], [0.67, 0.62, 37.53], [0.13, 11.23, 37.61], [4.42, 12.56, 35.59], [1.74, 12.56, 35.53], [0.66, 0.61, 33.52], [0.13, 11.23, 33.52], [4.5, 12.59, 31.39], [1.82, 12.54, 31.5], [0.6, 0.54, 29.44], [0.47, 11.17, 29.47], [4.56, 12.62, 27.73], [1.97, 12.43, 27.3], [3.89, 3.27, 37.53], [3.35, 0.61, 37.61], [2.28, 1.94, 35.59], [4.96, 1.94, 35.53], [3.89, 3.26, 33.52], [3.35, 0.61, 33.52], [2.22, 1.92, 31.56], [4.88, 1.97, 31.44], [3.8, 3.45, 29.26], [3.2, 0.77, 29.42], [2.14, 2.58, 27.09], [4.82, 1.95, 27.43], [2.82, 11.23, 37.53], [2.28, 8.58, 37.61], [1.2, 9.9, 35.59], [3.89, 9.9, 35.53], [2.81, 11.22, 33.52], [2.28, 8.57, 33.52], [1.21, 9.88, 31.58], [3.91, 9.96, 31.5], [3.11, 11.27, 29.37], [2.26, 8.7, 29.51], [1.91, 9.61, 27.07], [4.52, 9.99, 27.35]], "relaxed_positions_A": [[4.82, 4.43, 7.21], [2.78, 4.37, 7.23], [2.8, 0.99, 7.5], [4.52, 0.83, 7.19], [1.85, 6.12, 7.93], [5.33, 6.02, 8.0], [5.32, 2.57, 7.99], [2.12, 2.56, 8.17], [4.87, 6.08, 9.93], [2.69, 5.98, 9.99], [2.7, 2.61, 10.04], [4.57, 2.47, 10.05], [1.89, 1.12, 10.83], [5.37, 1.01, 10.91], [5.35, 4.24, 10.93], [2.16, 4.17, 11.0], [4.87, 1.07, 12.76], [2.69, 1.0, 12.8], [2.7, 4.24, 12.85], [4.57, 4.1, 12.92], [1.89, 2.76, 13.69], [0.01, 2.63, 13.76], [0.0, 5.87, 13.81], [2.19, 5.8, 13.85], [4.87, 2.69, 15.62], [2.69, 2.63, 15.66], [2.7, 5.87, 15.7], [4.57, 5.73, 15.78], [1.89, 4.39, 16.54], [0.01, 4.26, 16.62], [0.0, 0.86, 16.66], [2.19, 0.8, 16.7], [4.87, 4.32, 18.47], [2.69, 4.26, 18.51], [2.7, 0.86, 18.56], [4.57, 0.73, 18.63], [1.89, 6.02, 19.4], [0.01, 5.89, 19.47], [0.0, 2.49, 19.52], [2.19, 2.43, 19.56], [4.86, 5.95, 21.32], [2.68, 5.89, 21.39], [2.7, 2.49, 21.4], [4.58, 2.38, 21.49], [1.89, 1.03, 22.26], [0.02, 0.88, 22.29], [0.02, 4.15, 22.38], [2.19, 4.04, 22.39], [4.84, 0.93, 24.12], [2.67, 0.91, 24.27], [2.69, 4.08, 24.25], [4.58, 4.01, 24.37], [1.88, 2.65, 25.15], [0.04, 2.48, 25.02], [5.33, 5.8, 25.35], [2.12, 5.64, 25.09], [4.82, 11.07, 7.21], [2.78, 11.0, 7.23], [2.8, 7.62, 7.5], [4.52, 7.46, 7.19], [1.85, 12.76, 7.93], [5.33, 12.66, 8.0], [5.32, 9.2, 7.99], [2.12, 9.2, 8.17], [4.87, 12.71, 9.93], [2.69, 12.61, 9.99], [2.7, 9.25, 10.04], [4.57, 9.11, 10.05], [1.89, 7.75, 10.83], [5.37, 7.64, 10.91], [5.35, 10.87, 10.93], [2.16, 10.8, 11.0], [4.87, 7.7, 12.76], [2.69, 7.63, 12.8], [2.7, 10.87, 12.85], [4.57, 10.74, 12.92], [1.89, 9.4, 13.69], [0.01, 9.26, 13.76], [0.0, 12.5, 13.81], [2.19, 12.43, 13.85], [4.87, 9.33, 15.62], [2.69, 9.26, 15.66], [2.7, 12.5, 15.7], [4.57, 12.37, 15.78], [1.89, 11.03, 16.54], [0.01, 10.89, 16.62], [0.0, 7.5, 16.66], [2.19, 7.43, 16.7], [4.87, 10.96, 18.47], [2.69, 10.89, 18.51], [2.7, 7.5, 18.56], [4.57, 7.36, 18.63], [1.89, 12.66, 19.4], [0.01, 12.52, 19.47], [0.0, 9.13, 19.52], [2.19, 9.06, 19.56], [4.86, 12.59, 21.32], [2.68, 12.53, 21.38], [2.69, 9.12, 21.42], [4.57, 9.0, 21.5], [1.88, 7.66, 22.29], [0.0, 7.51, 22.31], [5.37, 10.78, 22.36], [2.17, 10.68, 22.39], [4.82, 7.55, 24.16], [2.64, 7.54, 24.31], [2.64, 10.76, 24.26], [4.52, 10.66, 24.35], [1.81, 9.33, 25.12], [5.35, 9.13, 25.02], [5.3, 12.44, 25.28], [2.07, 12.33, 25.08], [4.95, 8.58, 37.53], [4.41, 5.92, 37.61], [3.33, 7.25, 35.59], [0.65, 7.25, 35.54], [4.94, 8.57, 33.52], [4.41, 5.92, 33.53], [3.33, 7.3, 31.51], [0.66, 7.21, 31.5], [4.91, 8.62, 29.58], [4.32, 5.99, 29.5], [3.49, 7.63, 27.54], [0.7, 7.27, 27.62], [1.72, 5.92, 37.53], [1.19, 3.27, 37.61], [0.11, 4.6, 35.59], [2.8, 4.6, 35.54], [1.72, 5.92, 33.52], [1.19, 3.27, 33.53], [0.13, 4.57, 31.45], [2.82, 4.56, 31.51], [1.68, 5.79, 29.51], [1.24, 3.1, 29.48], [0.15, 4.54, 27.69], [2.87, 5.19, 27.18], [0.65, 0.62, 37.53], [0.12, 11.23, 37.61], [4.41, 12.56, 35.59], [1.73, 12.56, 35.54], [0.65, 0.61, 33.52], [0.11, 11.23, 33.53], [4.49, 12.6, 31.36], [1.81, 12.54, 31.49], [0.59, 0.52, 29.45], [0.48, 11.14, 29.45], [4.55, 12.62, 27.74], [1.95, 12.44, 27.32], [3.87, 3.27, 37.53], [3.34, 0.61, 37.61], [2.26, 1.94, 35.59], [4.95, 1.94, 35.54], [3.87, 3.26, 33.52], [3.33, 0.61, 33.53], [2.2, 1.91, 31.57], [4.87, 1.97, 31.44], [3.79, 3.44, 29.27], [3.16, 0.8, 29.39], [2.14, 2.57, 27.08], [4.85, 1.95, 27.44], [2.8, 11.23, 37.53], [2.26, 8.58, 37.61], [1.19, 9.9, 35.59], [3.87, 9.9, 35.54], [2.79, 11.23, 33.52], [2.26, 8.57, 33.53], [1.17, 9.87, 31.59], [3.87, 9.99, 31.51], [3.11, 11.31, 29.39], [2.23, 8.73, 29.51], [1.89, 9.58, 27.04], [4.5, 9.97, 27.37]], "largest_force_eV_per_A": 0.031}, "notes_on_the_results": {"known_limit": "Against measurements of liquid metals on crystals with a gap, this method's works of separation did worse than predicting no change. They are those of ideal, clean faces, and can be many times the measured ones, above all on diamond, SiC and nitrides. ", "warnings": ["The calculated cell of CuAu differs in shape from its measured one by over 5%, so the fit and the strains may not be the real crystal's."]}, "run_times": ["structure search with the learned potential PET-MAD and D3 (172 atoms): 300 s on 16 vCPUs (Intel Xeon).", "r²SCAN+rVV10 potentials and edges of a bulk crystal in our DFT code (8 atoms): 5 s on 16 vCPUs (AMD EPYC).", "HSE06 band edges of a bulk crystal in our DFT code (8 atoms): 9 s on 16 vCPUs (AMD EPYC).", "r²SCAN+rVV10 relaxation of a slab in our DFT code, 3 runs (60 to 172 atoms): 57 to 1,090 s each on 16 vCPUs (Intel Xeon).", "r²SCAN+rVV10 single point of a slab in our DFT code (172 atoms): 726 s on 60 vCPUs (Intel Xeon).", "r²SCAN+rVV10 single point of a slab in our DFT code, 2 runs (60 to 112 atoms): 43 to 137 s each on 16 vCPUs (AMD EPYC, Intel Xeon)."]}